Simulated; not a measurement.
{"formula": "LaPdTl", "space_group": "P-62m", "property": "electron–phonon coupling and superconductivity", "method": {"name": "Harmonic phonons and their coupling to the electrons by linear response in PBEsol, with spin–orbit coupling, and then the isotropic Eliashberg equations, with an assumed μ* of 0.13, the conventional value (arXiv:cond-mat/9604124), which we take at the phonons' root mean square energy", "program": "dft", "known_error": "In our tests on 11 heavy superconductors it gave 0.4 to 3.4 times the measured transition temperatures, and typically 0.8 times."}, "notes": ["The mesh of phonons stands for a supercell 12 Å wide. The electrons' smearing of 0.4 eV, with which the phonons were calculated, can hide a weak charge-density wave. For the sums over the Fermi surface, the phonons and their coupling were interpolated onto a much denser mesh.", "Spin fluctuations are left out, and if they are strong here they would lower the transition, or remove it.", "Our own script gets the gap at 0 K, which is Δ and not 2Δ, from the isotropic transition by Mitrović's fit, the coherence length from that gap, and the penetration depth from λ and the plasma energy, as means over directions for a crystal without defects.", "It's in PBEsol since we don't run r²SCAN's linear response with spin–orbit coupling."], "caution": "Some of these results are doubtful; see the notes after them.", "structure": {"cell": {"a": 7.977, "c": 4.021}, "sites": [["La", "3f", 0.409, 0, 0], ["Pd", "1a", 0, 0, 0], ["Pd", "2d", "1/3", "2/3", 0.5], ["Tl", "3g", 0.7428, 0, 0.5]], "relaxed_in": "r²SCAN", "starting_structure": "a measured one from the Crystallography Open Database"}, "values": {"electron_phonon_coupling_lambda": 0.56, "lambda_by_the_element_that_moves": {"La": 0.18, "Pd": 0.16, "Tl": 0.22}, "three_lowest_branches_share_of_lambda_percent": 24, "most_strongly_coupled_share_of_the_zone_that_gives_half_of_lambda_percent": 47, "superconducting_temperature_K": 1.1, "superconducting_temperature_at_other_mu_star_K": {"0.10": 1.7, "0.16": 0.62}, "superconducting_temperature_anisotropic_K": 1.1, "superconducting_temperature_by_mcmillans_formula_K": 1.2, "superconducting_temperature_by_allen_and_dynes_formula_K": 1.2, "superconducting_gap_meV": 0.16, "gap_spread_percent": 19, "london_penetration_depth_nm": 86, "coherence_length_nm": 250, "sommerfeld_coefficient_with_phonon_enhancement_mJ_per_K2_per_mol_of_formula_units": 8.7, "states_of_both_spins_at_fermi_level_per_eV_per_atom": 0.79, "plasma_energy_eV": 2.9, "root_mean_square_fermi_speed_1e6_m_per_s": 0.31, "coupling_weighted_logarithmic_mean_phonon_energy_meV": 8.8, "coupling_weighted_root_mean_square_phonon_energy_meV": 10, "lambda_times_mean_square_phonon_energy_meV2": 60, "phonon_energy_below_which_half_of_lambda_lies_meV": 9.5, "highest_phonon_energy_meV": 19}, "ground_state": {"method": "r²SCAN", "program": "dft", "energy_above_hull_meV_per_atom": 0, "magnetic_order": "none"}, "notes_on_the_results": {"notes": ["The values aren't for the structure given, but for the one to which it relaxes again in PBEsol without spin–orbit coupling, where its volume is 3.5% smaller.", "The density of states is averaged over much less than 0.1 eV, and a mean over that range differs from it.", "The anisotropic transition temperature is from equations that let the gap vary over the Fermi surface, and follow the density of states away from the Fermi level. At a quarter of that temperature, the middle 90% of the states at the Fermi level have gaps of 0.16 to 0.19 meV, a spread of 19% of their mean.", "With an eighth of the points on the mesh for the Fermi surface, λ comes out within 1%, and the transition within 0.1 K. The full mesh's density of states is within 3% of the converged one. The phonons' own mesh wasn't refined. At q = (0, 0, 0.5) and q = (0.5, 0, 0.5) in the reciprocal axes of the cell that is given, where a distortion would double the primitive cell, the phonons are merely interpolated, so an instability there could be missed."]}, "run_times": {"this_property": ["PBEsol single point, 2 runs (9 atoms): 9 s (54 k-points) and 21 s (588 k-points) on 4 vCPUs (Intel Xeon).", "PBEsol relaxation (9 atoms, 225 k-points, 5 steps): 34 s on 4 vCPUs (Intel Xeon).", "PBEsol+SOC DFPT electron–phonon coupling with its ground state, Boltzmann resistivity and Eliashberg equations (9 atoms, 324 k-points, 12-point q-mesh, 6,144-point fine k- and q-mesh): 45 min on 60 vCPUs (AMD EPYC).", "Together these used 45 vCPU-hours."]}}